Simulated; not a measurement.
{"formula": "Li5InSe4", "space_group": "Pmmn", "property": "orbital make-up of the electronic states", "method": {"name": "r²SCAN, with Löwdin's projections of the states", "program": "our DFT code", "known_error": "In our tests on 61 crystals, our DFT code and VASP agreed within 0.05 eV on a centre and 1 point on a share nine times in ten, but another choice of orbitals often changes a share by 10 to 60% of itself, and typically moves a centre by 0.1 eV, or by 0.3 for an early metal's d and 0.7 for a metal's p."}, "notes": ["Our DFT code projects the states on free atoms' orbitals, made orthogonal by Löwdin's method, and our own script averages over energy, so counts and shares are approximate.", "A shell's centre is the mean energy of the middle 80% of its filled states, over all its element's atoms, and its marks are the means around their 10% and 90% points. Its count includes its share of the bonds, so a formally empty shell has one too.", "Energies are from the valence-band top, and states are counted down to −17 eV. A shell may have gaps between its marks, so its centre is a mean and needn't be a level. Weight in a distant band can pull a mark far out, and the centre too.", "The shares of the highest filled and the lowest empty state are means over any states that are degenerate with them. Those within 0.3 eV can differ, since a flatter band nearby can outweigh that state.", "These states are calculated without spin–orbit coupling, which would split In 5p and Se 4p.", "The remaining notes are on the crystal's structure and ground state.", "The gap in r²SCAN is typically 20 to 30% too narrow, by our tests."], "caution": "Some of these results are doubtful; see the notes after them.", "structure": {"origin_choice": 2, "cell": {"a": 8.377, "b": 8.601, "c": 6.16}, "sites": [["Li", "2a", 0.25, 0.25, 0.213], ["Li", "8g", 0.0113, 0.5359, 0.2495], ["In", "2b", 0.25, 0.75, 0.7592], ["Se", "4e", 0.25, 0.0028, 0.9865], ["Se", "4f", 0.0106, 0.25, 0.4618]], "relaxed_in": "r²SCAN", "starting_structure": "a calculated one from the Alexandria database"}, "values": {"filled_shells": {"In 5s": {"electrons_per_atom": 1.0, "centre_eV": -5.53, "lower_mark_eV": -12.0, "upper_mark_eV": -4.3}, "In 5p": {"electrons_per_atom": 1.7, "centre_eV": null, "lower_mark_eV": null, "upper_mark_eV": -1.4}, "Se 4p": {"electrons_per_atom": 5.1, "centre_eV": -1.34, "lower_mark_eV": -3.1, "upper_mark_eV": -0.4}}, "shares_within_0.3_eV_of_the_valence_band_top_percent": {"Se 4p": 97, "the rest": 2}, "shares_within_0.3_eV_of_the_conduction_band_bottom_percent": {"Se 4p": 28, "In 5s": 25, "In 5p": 1, "the rest": 46}, "shares_of_the_highest_filled_state_percent": {"Se 4p": 98, "In 5p": 1, "the rest": 2}, "shares_of_the_lowest_empty_state_percent": {"Se 4p": 22, "In 5s": 22, "the rest": 55}}, "ground_state": {"method": "r²SCAN", "program": "our DFT code", "energy_above_hull_meV_per_atom": 29, "magnetic_order": "none"}, "notes_on_the_results": {"notes": ["Part of In 5p lies far down, among the s bands, which pull its lower mark down to −11.4 eV, and can pull its centre too, which comes out at −4.51 eV, so neither is given as a value.", "The rest of the states lies in shells that aren't named, such as most elements' outer s, or in no orbital, as between the atoms. At the conduction-band bottom it is so large that the named shells are a poor description. Most metals' empty p shells aren't projected on, so their neighbours' counts and shares take in part of that weight."]}, "run_times": {"this_property": ["Our DFT code, r²SCAN single point with density of states (20 atoms, 36 k-points, 441-point k-mesh for the density of states): 38 s on 16 vCPUs (Intel Xeon)."]}}